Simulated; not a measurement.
{"formula": "C8H8Cl2CuNO2", "space_group": "P-1", "property": "Bader charges", "method": {"name": "r²SCAN+rVV10, with Bader's analysis of the density", "program": "our DFT code", "known_error": "In our tests on over 100 crystals, our DFT code's and VASP's mean charges of an element differed by 0.01 e in the median, and by about 0.3 e at most, in perchlorates, where our DFT code's match a calculation with all the electrons."}, "notes": ["Sites are numbered by element in the order of the structure's list, and are given only where an element's atoms differ by 0.05 e or more.", "A Bader charge is not an oxidation state: in a salt it's usually smaller, and in an alloy it also counts how the atoms share the space.", "Our own script averages the atoms' charges, and gives any maximum of the density on a bond between two like atoms of a non-metal or metalloid to those atoms.", "The remaining notes are on the crystal's structure and ground state.", "r²SCAN binds monovalent Cu in halides too weakly against divalent Cu and the metal, by 0.3 to 0.5 eV for each Cu atom in our tests against measurement. So it makes the real CuCl, CuBr and CuI unstable, and halides with less Cu too stable.", "r²SCAN+rVV10 puts Cu's and Ag's filled d levels too high, so such a compound's gap is typically 0.6 to 1.1 eV too narrow, and can close."], "structure": {"cell": {"a": 7.126, "b": 8.702, "c": 8.615, "alpha": 77.58, "beta": 73.32, "gamma": 70.23}, "sites": [["N", "2i", 0.0536, 0.306, 0.3152], ["H", "2i", 0.0152, 0.043, 0.8401], ["H", "2i", 0.0805, 0.4013, 0.35], ["H", "2i", 0.1596, 0.3982, 0.7491], ["H", "2i", 0.2106, 0.7528, 0.918], ["H", "2i", 0.224, 0.8976, 0.3419], ["H", "2i", 0.2654, 0.1377, 0.4349], ["H", "2i", 0.3416, 0.482, 0.995], ["H", "2i", 0.4378, 0.9436, 0.9242], ["Cu", "2i", 0.5017, 0.5351, 0.3117], ["C", "2i", 0.005, 0.0576, 0.2025], ["C", "2i", 0.081, 0.654, 0.781], ["C", "2i", 0.1038, 0.7813, 0.8413], ["C", "2i", 0.1389, 0.0226, 0.3045], ["C", "2i", 0.1619, 0.1512, 0.3589], ["C", "2i", 0.1973, 0.4817, 0.8041], ["C", "2i", 0.3245, 0.4118, 0.9126], ["C", "2i", 0.3987, 0.2313, 0.9487], ["O", "2i", 0.3548, 0.1364, 0.8868], ["O", "2i", 0.4844, 0.8186, 0.9453], ["Cl", "2i", 0.1805, 0.6259, 0.2806], ["Cl", "2i", 0.494, 0.7049, 0.5123]], "relaxed_in": "r²SCAN+rVV10", "starting_structure": "a measured one from the Crystallography Open Database"}, "values": {"mean_charges_e": {"N": -1.34, "H": 0.25, "Cu": 0.77, "C": 0.3, "O": -1.24, "Cl": -0.67}, "charges_of_unlike_sites_e": {"H1": 0.11, "H2": 0.51, "H3": 0.14, "H4": 0.13, "H5": 0.14, "H6": 0.16, "H7": 0.11, "H8": 0.66, "C1": -0.01, "C2": 0.49, "C3": 0.03, "C4": 0.02, "C5": 0.48, "C6": -0.1, "C7": -0.12, "C8": 1.65}, "mean_basin_volumes_Å3": {"N": 12.9, "H": 4.7, "Cu": 12.3, "C": 9.3, "O": 16.9, "Cl": 31.1}}, "ground_state": {"method": "r²SCAN+rVV10", "program": "our DFT code", "energy_above_hull_meV_per_atom": 184, "magnetic_order": "none"}, "notes_on_the_results": {"notes": ["The basins leave out 2% of the cell, where the density is under 0.001 electrons per bohr³."]}, "run_times": {"this_property": ["Our DFT code, r²SCAN+rVV10 single point with Bader charges (44 atoms, 96 k-points): 45 s on 16 vCPUs (AMD EPYC)."]}}